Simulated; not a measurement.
{"formula": "Cs2KPdF6", "space_group": "I4/mmm", "property": "Bader charges", "method": {"name": "r²SCAN, with Bader's analysis of the density", "program": "our DFT code", "known_error": "In our tests on over 100 crystals, our DFT code's and VASP's mean charges of an element differed by 0.01 e in the median, and by about 0.3 e at most, in perchlorates, where our DFT code's match a calculation with all the electrons."}, "notes": ["Sites are numbered by element in the order of the structure's list, and are given only where an element's atoms differ by 0.05 e or more.", "A Bader charge is not an oxidation state: in a salt it's usually smaller, and in an alloy it also counts how the atoms share the space.", "Our own script averages the atoms' charges, and gives any maximum of the density on a bond between two like atoms of a non-metal or metalloid to those atoms.", "The remaining notes are on the crystal's structure and ground state.", "r²SCAN can choose the wrong magnetic order, or give one to a crystal that really has none."], "caution": "The crystal's structure or ground state is in some doubt; see the notes after the results.", "structure": {"cell": {"a": 6.364, "c": 9.437}, "sites": [["Cs", "4d", 0, 0.5, 0.25], ["K", "2a", 0, 0, 0], ["Pd", "2b", 0, 0, 0.5], ["F", "4e", 0, 0, 0.2684], ["F", "8h", 0.2816, 0.2816, 0]], "relaxed_in": "r²SCAN", "starting_structure": "a calculated one from the Materials Project"}, "values": {"mean_charges_e": {"Cs": 0.92, "K": 0.89, "Pd": 1.59, "F": -0.72}, "charges_of_unlike_sites_e": {"F1": -0.78, "F2": -0.69}, "mean_basin_volumes_Å3": {"Cs": 34.4, "K": 17.7, "Pd": 12.1, "F": 15.4}}, "ground_state": {"method": "r²SCAN", "program": "our DFT code", "energy_above_hull_meV_per_atom": 0, "magnetic_order": "antiferromagnetic"}, "notes_on_the_results": {"notes": ["The remaining notes are on the crystal's structure and ground state.", "Learned potentials relaxed some other structures of this formula and put them higher, and DFT didn't calculate them, so one may still be lower.", "Without a U, the gap in r²SCAN of a compound with moments on an open d shell can be several times too narrow."]}, "run_times": {"this_property": ["Our DFT code, r²SCAN single point with Bader charges (20 atoms, 108 k-points, spin-polarised): 18 s on 16 vCPUs (AMD EPYC)."]}}